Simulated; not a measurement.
{"formula": "LaCu2Al", "space_group": "R-3m", "property": "optical response and colour of a metal", "method": {"name": "r²SCAN", "program": "dft", "known_error": "In our tests on 21 metals, its reflectance near 633 nm missed the measured one by 4 percentage points in the median, but by 19 to 28 in copper, TiN and AuAl₂, and in an earlier test by 38 in VN."}, "notes": ["The spectrum is that of independent particles, without local fields or spin–orbit coupling. The free electrons' damping isn't calculated, but taken as 0.1 eV. The transitions between bands are smeared by 0.1 eV, and their lifetimes, which would smooth peaks and dips, are left out.", "A reflectance is a flat surface's at normal incidence, and the colour is that of its mirror reflection in daylight. They and ε are means over polarisations. The film is free-standing and has that mean ε, and the sunlight is AM1.5G. The sphere is far smaller than the wavelength, and a value for a range is a mean over photon energy.", "r²SCAN puts the filled d bands of Cu too high, so any transitions from them begin too low, in a true metal by some tenths of an eV. r²SCAN misplaces the f levels of La, so the transitions from or to them are unreliable.", "The lowest plasmon is taken as the first energy at which ε₁ rises through zero with an ε₂ under 2, or under 5 if that zero is sharp. The strongest peak of energy loss can lie far higher. Over 8 eV ε₁ often grazes zero, so the plasmon can be many eV wide, and another zero could have counted. Its energy hasn't been tested against measurement."], "values": {"unscreened_plasma_energy_of_free_electrons_eV": 4.61, "least_unscreened_plasma_energy_over_polarisations_eV": 3.59, "polarisation_of_plasmon_and_onset": "across c", "lowest_plasmon_eV": 12.25, "interband_onset_eV": null, "reflectance_percent": {"450 nm": 49, "550 nm": 51, "633 nm": 64, "650 nm": 66}, "permittivity_at_633_nm": {"ε1": -8.4, "ε2": 11}, "interband_ε2": {"0.5 eV": 50, "0.75 eV": 43, "1 eV": 35, "1.25 eV": 23, "1.5 eV": 26, "2 eV": 10, "3 eV": 8.3, "5 eV": 6.7}, "plasmonic_quality_−ε1/ε2_at_633_nm": 0.75, "colour_CIELAB": {"L*": 78, "a*": 5, "b*": 6, "C*": 8}, "sunlight_absorbed_by_an_opaque_piece_percent": 38, "daylight_through_a_10_nm_film_percent": 38, "width_of_hyperbolic_range_eV": 0.0, "absorption_of_a_small_sphere_in_water_um2_per_um3": {"400 to 700 nm": 25, "700 to 1350 nm": 4.8}, "mean_interband_ε2_from_800_to_2500_nm": 34}, "structure": {"cell": {"a": 4.267, "c": 15.102}, "sites": [["La", "3a", 0, 0, 0], ["Cu", "6c", 0, 0, 0.1959], ["Al", "3b", 0, 0, 0.5]], "relaxed_in": "r²SCAN", "starting_structure": "a calculated one from the Alexandria database"}, "ground_state": {"method": "r²SCAN", "program": "dft", "energy_above_hull_meV_per_atom": 6, "magnetic_order": "none"}, "notes_on_the_results": {"notes": ["The free electrons' plasma energy is 4.61 eV (5.1 across c and 3.6 along c). The plasmon is given for light polarised across c, where the crystal conducts best. That polarisation's ε₁ first rises through zero at 3.55 eV, but with an ε₂ of 5.0 that is too damped to count as a plasmon. The lowest zero that is sharp, or has little loss, is the plasmon at 12.25 eV. By axis, the lowest plasmons are: none under 8 eV (a zero at 3.55 eV is too damped) across c and 5.85 eV (a zero at 0.83 eV is too damped) along c.", "For light polarised across c, the ε₂ of the transitions between bands is already over 1 at 0.3 eV, the lowest energy that is looked at, so no onset is given. A clear window, in which it stays under 1 just above the plasmon, is looked for only where the plasmon lies under 5 eV.", "At 633 nm, depending on the polarisation, it reflects 67% across c and 58% along c, a contrast of 9 points.", "Between 0.5 and 5 eV, a small sphere of it in water absorbs with its most prominent peak at 3.44 eV, where its cross-section for each volume is 48 μm² per μm³ and ε is −1.3 + 5.3i for the polarisation that absorbs most. By 5 eV that cross-section has risen further, to 73. The sphere's plasmon needs ε₁ near −3.5 and a small ε₂.", "From 2.54 eV to 3.54 eV, ε₁ is negative for one polarisation and positive for another, and that is the widest of several such stretches. But to count as hyperbolic it has to be larger in size than ε₂ in both, and no such range is 0.05 eV wide. Within that stretch it comes nearest at 2.95 eV, where ε is −2.3 + 7.3i across c and 3.0 + 9.6i along c."]}, "run_times": {"this_property": ["r²SCAN single point with independent-particle optics (4 atoms, 700 k-points, 175-point k-mesh for the optics, 63 bands, k·p interpolation between the k-points): 33 s on 4 vCPUs (AMD EPYC)."]}}